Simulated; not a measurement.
{"formula": "RbMnScS3", "space_group": "Cmcm", "property": "band gap", "method": {"name": "HSE06, without phonons or spin–orbit coupling", "program": "dft", "known_error": "In our tests on 44 magnetic insulators of 3d metals, HSE06 missed the measured gap, mostly an edge of absorption, by 0.7 eV on average, and was usually too wide."}, "notes": ["Whether the gap is direct is judged in the zone of the magnetic cell, which is twice as large as the crystal's primitive cell and folds its bands.", "Excitations within a partly filled d shell can absorb light far below this gap.", "The remaining notes are on the crystal's structure and ground state.", "r²SCAN can choose the wrong magnetic order, or give one to a crystal that really has none."], "structure": {"cell": {"a": 3.856, "b": 14.791, "c": 10.185}, "sites": [["Rb", "4c", 0, 0.2603, 0.25], ["Mn", "4c", 0, 0.5387, 0.25], ["Sc", "4a", 0, 0, 0], ["S", "4c", 0, 0.9456, 0.25], ["S", "8f", 0, 0.385, 0.5503]], "relaxed_in": "r²SCAN", "starting_structure": "a calculated one from the Alexandria database"}, "values": {"band_gap_eV": 2.8, "gap_type": "indirect, but nearly direct", "least_direct_gap_eV": 2.82}, "ground_state": {"method": "r²SCAN", "program": "dft", "energy_above_hull_meV_per_atom": 17, "band_gap_eV": 1.73, "magnetic_order": "antiferromagnetic"}, "run_times": {"this_property": ["HSE06 single point with band energies (24 atoms, 12 k-points, bands at 9 k-points, spin-polarised): 98 s on 16 vCPUs (Intel Xeon)."]}}